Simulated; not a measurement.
{"material": "amorphous SiO₂/largely crystalline HfO₂ with an oxide layer of 75% Ag and 25% Ti", "family": "dipole layers between amorphous silica and largely crystalline hafnia", "design": {"dopant": "Ag", "codopant": "Ti", "share": 25}, "added_cations_1e14_per_cm2": {"Ag": 5.44, "Ti": 1.81}, "method": "Learned potentials made this structure. NEP89 quenched the two films, and PET-MAD relaxed them, and then, with every mass set to 25 u, melted the middle of the stack at 5000 K, held it at 3200 K for 4.5 ps, cooled it to 1400 K in 9 ps and then to 100 K, and relaxed it. r²SCAN at 500 eV (PAW, Γ point, dipole correction) then relaxed it for up to 12 steps, towards 0.12 eV/Å. Atoms tagged 0 stayed where the potentials put them, and those tagged 2 moved as one body. The undoped stacks' and crystalline oxides' values were calculated beforehand in the DFT code, with the same PAW files. A threshold shift is the vacuum step of a blank, which is the same stack with a layer of HfO₂, less this stack's.", "check_against_measurements": "This method missed its check: for six elements, differences between mean shifts were 0.32 V off, where 0.25 was allowed and predicting no change gives 0.44. That supports a large change's direction, and not its size. The other quantities are unchecked. No measured shift was compared for Ag. Measured with Ti alone, in other stacks: about +0.25 V for 1 nm of its oxide (Maeng et al., Applied Physics Letters 96, 082905, 2010).", "limits": "There is no silicon channel, gate metal or fixed charge, and the layer was put at the interface by hand. The potentials have no explicit long-range electrostatics. PET-MAD's energies favour large dipoles more than r²SCAN's do, so it probably exaggerates differences between layers. The slab's free faces can set its gap. The melt's height is fixed by an assumed volume for each oxide, which the added thickness mostly repeats.", "note": "This is one small glass. Its step scatters from glass to glass by 0.6 to 1.2 V, depending on the layer, so only the mean of many is a prediction. A state's shares are as the DFT code divides it among the atoms, and another division would give other shares.", "zero_of_the_shifts": "The blank only adds HfO₂ to HfO₂, which should shift nothing, yet its vacuum step lies 0.26 ± 0.05 V from that of the stack with no layer, for an unknown cause. So the zero of these shifts is unsure by about that much, and those from the blank were mostly more negative than the measured ones.", "threshold_shift_of_all_cells_V": {"mean": -0.882, "standard_error": 0.079, "cells": 122, "mean_from_the_stack_with_no_layer": -0.603}, "r2SCAN": {"vacuum_step_hafnia_less_silica_eV": -0.713, "slab_gap_eV": 3.07, "highest_filled_state_shares": {"Si": 0.01, "O": 0.4, "Hf": 0.01, "Ag": 0.57, "Ti": 0.0}, "lowest_empty_state_shares": {"Si": 0.05, "O": 0.46, "Hf": 0.05, "Ag": 0.35, "Ti": 0.1}, "threshold_shift_V": -0.138, "largest_force_left_eV_per_angstrom": 0.465, "dopants": {"Ag": {"effective_coordination_number": 4.35, "oxygen_bond_angstrom": 2.425, "share_of_its_oxygens_on_Si": 0.56, "share_of_its_oxygens_on_Hf": 0.56}, "Ti": {"effective_coordination_number": 4.24, "oxygen_bond_angstrom": 1.859, "share_of_its_oxygens_on_Si": 0.44, "share_of_its_oxygens_on_Hf": 0.44}}, "Si_O_Si_bridges": 43, "oxygens_on_one_Si": 10, "O_O_bonds": 0}, "structure_from_the_learned_potentials": {"cell_angstrom": [10.5, 10.5, 29.0], "elements": "Si O Si O O O O O O Si O O O O Si Si O Si O Si O O O O Si O Si Si O O Si O O Si Si Si O O O Si O Si O O O Si Si Si Si O O O O O O O O O O O Si Si O O Si O O Si O O O O O O O Hf Hf O O Hf O O O Hf O O Hf O Hf O O Hf O Hf O O Hf Hf O O Hf O O Hf O O O O Hf Hf Hf O O O O O Hf O Hf O O O O O O O O Hf Hf O O O Hf Hf Hf O O O O O O Hf Hf O O Ag Ag O O Ag Ti O Ag O O O Ti Ag Ag", "tags": "000101000011010100011110011110011111011001010010000110010001110111100011112121111121212121212111112212112121222211122122222112111221221212221222111111111111111", "positions_angstrom": [[9.522, 5.212, 6.612], [1.116, 10.161, 7.823], [8.882, 2.516, 6.606], [1.805, 9.414, 12.07], [2.77, 6.05, 5.78], [1.534, 7.037, 15.35], [8.828, 3.955, 5.828], [6.67, 3.954, 9.178], [2.35, 8.626, 5.898], [1.227, 9.735, 6.233], [0.64, 7.061, 12.931], [4.114, 5.525, 14.928], [7.623, 1.512, 6.338], [4.761, 8.134, 10.367], [9.323, 7.994, 6.552], [3.237, 4.479, 9.348], [2.025, 3.406, 5.517], [4.542, 7.228, 9.063], [2.175, 1.933, 7.568], [2.335, 0.402, 11.621], [6.019, 2.245, 11.09], [0.663, 2.046, 9.547], [0.482, 3.564, 11.917], [5.944, 7.46, 8.244], [6.15, 8.318, 6.864], [3.852, 0.835, 12.02], [5.348, 6.461, 14.401], [10.033, 8.231, 9.608], [2.491, 0.338, 9.974], [8.635, 5.38, 7.98], [1.447, 2.0, 6.111], [7.51, 10.283, 11.231], [1.666, 1.983, 15.083], [6.77, 9.993, 12.717], [0.602, 6.16, 14.323], [0.434, 3.469, 10.337], [1.71, 0.561, 5.39], [4.139, 3.16, 9.664], [5.477, 9.04, 12.545], [3.375, 7.465, 6.348], [9.518, 6.581, 5.77], [5.07, 1.817, 12.411], [7.717, 8.217, 6.444], [4.172, 5.763, 9.717], [3.365, 7.484, 7.974], [2.111, 4.739, 6.494], [1.56, 7.83, 11.864], [8.258, 4.146, 8.955], [6.875, 0.624, 7.505], [3.033, 4.495, 7.789], [9.944, 7.774, 8.058], [6.184, 0.93, 13.214], [9.604, 6.095, 14.862], [5.924, 9.937, 6.957], [8.842, 2.826, 8.203], [9.994, 9.872, 9.979], [4.935, 7.755, 5.893], [0.576, 4.932, 6.992], [10.242, 9.147, 5.864], [0.785, 7.594, 10.42], [8.335, 9.811, 9.904], [5.688, 2.705, 9.569], [5.98, 1.523, 8.497], [8.408, 8.149, 10.0], [4.679, 7.758, 11.947], [9.37, 4.131, 10.166], [5.374, 6.517, 12.733], [1.67, 0.915, 8.72], [10.326, 1.927, 6.234], [8.086, 10.448, 8.35], [1.754, 4.443, 9.986], [3.089, 7.283, 12.069], [7.904, 3.808, 16.16], [1.593, 0.911, 20.023], [1.404, 4.668, 23.605], [0.968, 0.918, 16.622], [8.41, 6.113, 22.075], [0.627, 9.877, 18.049], [6.833, 5.702, 18.026], [10.061, 9.456, 19.746], [8.194, 8.01, 16.438], [2.727, 1.054, 17.751], [6.653, 2.277, 21.599], [10.214, 4.8, 19.369], [1.398, 2.224, 23.543], [1.375, 8.758, 20.139], [3.153, 3.52, 23.182], [10.288, 2.177, 17.405], [6.654, 3.527, 23.186], [4.497, 3.712, 19.45], [4.908, 9.919, 23.602], [3.181, 5.344, 19.394], [10.151, 7.52, 21.584], [3.045, 2.22, 19.414], [8.302, 5.758, 20.069], [1.766, 3.738, 19.152], [8.331, 2.398, 17.41], [6.569, 0.354, 19.06], [6.658, 10.247, 21.789], [8.41, 9.925, 23.6], [6.612, 4.241, 19.458], [3.158, 4.991, 21.79], [8.602, 3.501, 19.109], [6.91, 7.338, 19.354], [10.154, 10.246, 21.778], [4.694, 3.107, 13.253], [3.152, 2.27, 21.594], [8.681, 8.228, 19.217], [4.908, 0.862, 22.08], [10.157, 8.774, 23.168], [1.405, 0.858, 22.067], [10.146, 2.274, 21.588], [6.771, 5.96, 14.905], [6.006, 8.987, 18.789], [1.309, 1.299, 12.436], [8.406, 2.232, 23.551], [4.908, 6.11, 22.078], [8.408, 0.43, 19.91], [3.159, 8.772, 23.172], [6.668, 7.525, 21.593], [3.161, 7.518, 21.589], [3.159, 10.243, 21.781], [4.902, 4.671, 23.61], [9.846, 5.623, 17.682], [4.649, 0.722, 19.842], [1.407, 7.477, 23.538], [3.092, 8.584, 17.563], [2.601, 9.75, 19.06], [8.244, 5.881, 16.274], [8.417, 7.481, 23.55], [6.656, 4.998, 21.796], [10.02, 10.208, 15.646], [8.405, 0.866, 22.073], [1.406, 6.105, 22.071], [3.309, 7.155, 16.203], [4.9, 2.228, 23.556], [9.54, 2.385, 13.979], [4.912, 7.478, 23.548], [8.407, 4.675, 23.607], [10.156, 4.992, 21.786], [5.138, 6.111, 19.971], [6.662, 8.775, 23.178], [10.153, 3.521, 23.178], [1.408, 9.919, 23.593], [1.18, 4.653, 14.147], [10.037, 10.496, 13.215], [0.266, 7.699, 17.303], [7.606, 0.402, 17.07], [1.32, 6.016, 19.975], [3.112, 4.697, 12.688], [0.684, 2.796, 13.608], [7.803, 9.57, 13.891], [6.313, 3.486, 14.682], [3.301, 5.724, 17.539], [6.527, 2.37, 18.475], [4.85, 7.857, 15.087], [8.317, 9.632, 15.772], [3.22, 3.544, 15.455], [8.097, 2.784, 12.408]]}, "structure_after_r2SCAN": {"cell_angstrom": [10.5, 10.5, 29.0], "elements": "Si O Si O O O O O O Si O O O O Si Si O Si O Si O O O O Si O Si Si O O Si O O Si Si Si O O O Si O Si O O O Si Si Si Si O O O O O O O O O O O Si Si O O Si O O Si O O O O O O O Hf Hf O O Hf O O O Hf O O Hf O Hf O O Hf O Hf O O Hf Hf O O Hf O O Hf O O O O Hf Hf Hf O O O O O Hf O Hf O O O O O O O O Hf Hf O O O Hf Hf Hf O O O O O O Hf Hf O O Ag Ag O O Ag Ti O Ag O O O Ti Ag Ag", "tags": "000101000011010100011110011110011111011001010010000110010001110111100011112121111121212121212111112212112121222211122122222112111221221212221222111111111111111", "positions_angstrom": [[9.522, 5.212, 6.612], [1.116, 10.161, 7.823], [8.882, 2.516, 6.606], [1.801, 9.635, 12.009], [2.77, 6.05, 5.78], [1.984, 6.81, 15.062], [8.828, 3.955, 5.828], [6.67, 3.954, 9.178], [2.35, 8.626, 5.898], [1.227, 9.735, 6.233], [0.864, 7.089, 12.773], [4.684, 5.335, 14.613], [7.623, 1.512, 6.338], [4.786, 8.225, 10.284], [9.323, 7.994, 6.552], [3.181, 4.44, 9.377], [2.025, 3.406, 5.517], [4.542, 7.228, 9.063], [2.175, 1.933, 7.568], [2.682, 0.442, 11.471], [6.076, 2.226, 11.058], [0.639, 1.959, 9.566], [-0.01, 3.151, 12.004], [5.944, 7.46, 8.244], [6.15, 8.318, 6.864], [4.234, 0.515, 11.884], [5.84, 6.328, 14.049], [10.16, 8.278, 9.584], [2.684, 0.354, 9.833], [8.635, 5.38, 7.98], [1.447, 2.0, 6.111], [7.677, 10.42, 11.128], [2.369, 1.818, 14.823], [7.064, 10.009, 12.611], [1.045, 5.999, 13.994], [0.35, 3.342, 10.432], [1.71, 0.561, 5.39], [4.161, 3.174, 9.653], [5.847, 8.976, 12.459], [3.375, 7.465, 6.348], [9.518, 6.581, 5.77], [5.29, 1.666, 12.381], [7.717, 8.217, 6.444], [4.069, 5.793, 9.754], [3.365, 7.484, 7.974], [2.111, 4.739, 6.494], [1.737, 8.012, 11.804], [8.258, 4.146, 8.955], [6.875, 0.624, 7.505], [3.033, 4.495, 7.789], [9.944, 7.774, 8.058], [6.46, 0.88, 13.205], [10.077, 5.647, 14.513], [5.924, 9.937, 6.957], [8.842, 2.826, 8.203], [10.106, 9.927, 9.899], [4.935, 7.755, 5.893], [0.576, 4.932, 6.992], [10.242, 9.147, 5.864], [0.995, 7.734, 10.336], [8.453, 9.845, 9.849], [5.706, 2.697, 9.58], [5.98, 1.523, 8.497], [8.554, 8.191, 10.056], [4.881, 7.85, 11.858], [9.44, 4.196, 10.086], [5.573, 6.482, 12.4], [1.67, 0.915, 8.72], [10.326, 1.927, 6.234], [8.086, 10.448, 8.35], [1.755, 4.265, 10.164], [3.283, 7.614, 12.158], [8.241, 3.614, 15.699], [1.893, 0.733, 19.515], [1.699, 4.496, 23.083], [1.237, 0.77, 16.136], [8.704, 5.941, 21.553], [1.065, 9.632, 17.539], [7.139, 5.548, 17.479], [10.386, 9.362, 19.216], [8.616, 7.751, 16.008], [3.063, 0.766, 17.284], [6.947, 2.106, 21.077], [10.631, 4.417, 18.92], [1.692, 2.053, 23.02], [1.648, 8.645, 19.744], [3.448, 3.349, 22.659], [10.668, 1.931, 17.242], [6.949, 3.356, 22.664], [4.806, 3.533, 18.988], [5.202, 9.747, 23.08], [3.514, 5.189, 18.913], [10.446, 7.348, 21.062], [3.37, 2.002, 18.892], [8.527, 5.603, 19.555], [2.076, 3.538, 18.717], [8.718, 2.196, 16.965], [6.884, 0.201, 18.589], [6.952, 10.075, 21.266], [8.705, 9.753, 23.078], [6.916, 4.084, 18.962], [3.452, 4.82, 21.268], [8.87, 3.324, 18.671], [7.252, 7.179, 18.844], [10.449, 10.075, 21.256], [4.728, 2.833, 13.287], [3.447, 2.098, 21.072], [9.016, 8.102, 18.724], [5.202, 0.69, 21.558], [10.452, 8.602, 22.646], [1.7, 0.687, 21.545], [10.441, 2.102, 21.066], [7.323, 5.794, 14.29], [6.366, 8.848, 18.265], [1.994, 1.712, 12.12], [8.7, 2.06, 23.029], [5.202, 5.938, 21.556], [8.731, 0.305, 19.406], [3.454, 8.601, 22.65], [6.962, 7.354, 21.071], [3.456, 7.347, 21.067], [3.454, 10.071, 21.259], [5.196, 4.499, 23.088], [10.213, 5.288, 17.255], [4.96, 0.546, 19.354], [1.702, 7.305, 23.015], [3.515, 7.957, 17.498], [2.928, 9.5, 18.62], [8.64, 5.694, 15.889], [8.712, 7.31, 23.028], [6.951, 4.826, 21.274], [10.472, 9.888, 15.222], [8.7, 0.694, 21.551], [1.701, 5.933, 21.549], [3.782, 6.853, 15.872], [5.195, 2.056, 23.033], [10.362, 1.99, 14.436], [5.207, 7.306, 23.026], [8.701, 4.504, 23.084], [10.451, 4.82, 21.264], [5.44, 5.95, 19.433], [6.957, 8.603, 22.656], [10.448, 3.35, 22.655], [1.703, 9.747, 23.07], [1.748, 4.576, 13.601], [10.15, 10.866, 12.758], [0.754, 7.322, 17.135], [8.051, 0.205, 16.65], [1.625, 5.829, 19.445], [3.769, 4.69, 12.363], [1.25, 2.689, 13.564], [8.213, 9.51, 13.612], [6.296, 3.293, 14.739], [3.617, 5.232, 16.991], [6.848, 2.194, 17.928], [5.371, 7.666, 14.862], [8.77, 9.423, 15.426], [3.595, 3.375, 15.697], [8.737, 3.884, 13.304]]}, "run_times": ["melt and quench of 2 cells with the learned potential PET-MAD, 64 runs (159 atoms): 2,038 to 5,096 s each on 4 vCPUs (AMD EPYC, Intel Xeon).", "r²SCAN relaxation, 122 runs (159 atoms): 91 to 1,051 s each on 16 vCPUs (AMD EPYC, Intel Xeon).", "HSE06 single point, 4 runs (159 atoms): 439 to 852 s each on 16 vCPUs (AMD EPYC, Intel Xeon)."]}